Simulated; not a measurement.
{"formula": "TlLa(CO3)2", "space_group": "C2/c", "property": "Bader charges", "method": {"name": "r²SCAN, with Bader's analysis of the density", "program": "our DFT code", "known_error": "In our tests on over 100 crystals, our DFT code's and VASP's mean charges of an element differed by 0.01 e in the median, and by about 0.3 e at most, in perchlorates, where our DFT code's match a calculation with all the electrons."}, "notes": ["A Bader charge is not an oxidation state: in a salt it's usually smaller, and in an alloy it also counts how the atoms share the space.", "Our own script averages the atoms' charges, and gives any maximum of the density on a bond between two like atoms of a non-metal or metalloid to those atoms.", "The values leave out spin–orbit coupling.", "The remaining notes are on the crystal's structure and ground state.", "The gap in r²SCAN is typically 20 to 30% too narrow, by our tests.", "With spin–orbit coupling a gap in r²SCAN is usually too narrow, so it needn't be nearer the real one than the gap without."], "structure": {"cell": {"a": 9.034, "b": 9.838, "c": 7.263, "beta": 112.28}, "sites": [["Tl", "4e", 0, 0.1188, 0.25], ["La", "4e", 0, 0.6073, 0.25], ["C", "8f", 0.2325, 0.385, 0.2644], ["O", "8f", 0.093, 0.3864, 0.1185], ["O", "8f", 0.171, 0.213, 0.7148], ["O", "8f", 0.2338, 0.0146, 0.6134]], "relaxed_in": "r²SCAN", "starting_structure": "a calculated one from the Alexandria database"}, "values": {"mean_charges_e": {"Tl": 0.85, "La": 2.31, "C": 2.36, "O": -1.31}, "mean_basin_volumes_Å3": {"Tl": 29.3, "La": 18.5, "C": 3.2, "O": 15.9}}, "ground_state": {"method": "r²SCAN", "program": "our DFT code", "energy_above_hull_meV_per_atom": 3, "magnetic_order": "none"}, "run_times": {"this_property": ["Our DFT code, r²SCAN single point with Bader charges (20 atoms, 144 k-points): 19 s on 16 vCPUs (Intel Xeon)."]}}